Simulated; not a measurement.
{"formula": "Sr8Mn3N9", "space_group": "P2_1/c", "property": "effective masses", "method": {"name": "r²SCAN without spin–orbit coupling or phonons, as the bare bands' conductivity masses, averaged over each edge's carriers at 300 K", "program": "The DFT code and BoltzTraP2 26.3.1"}, "notes": ["A carrier's mass is the harmonic mean over directions.", "The distance to the next band is the least at one k-point, among the states within 0.1 eV of the edge.", "The moments are held in their order, which a real crystal may have lost at 300 K. Another order, even of nearly the same energy, can halve or double a heavy mass.", "Values are capped at 50 mₑ. A heavier mass is only rough, and the interpolation's noise can make it far too light.", "The remaining notes are on the crystal's structure and ground state.", "r²SCAN can choose the wrong magnetic order, or give one to a crystal that really has none."], "caution": "Some of these results are doubtful; see the notes after them.", "values": {"electron_mass_mₑ": 3.9, "electron_masses_by_direction_mₑ": {"along b": 1.3, "at 15° from [101]": "over 50", "at 22° from a": "over 50"}, "electron_density_of_states_mass_mₑ": 7.4, "effective_density_of_conduction_states_at_300_K_per_cm3": 5.1e+20, "distance_to_the_next_conduction_band_of_its_spin_eV": 0.0, "hole_mass_mₑ": 3.7, "hole_masses_by_direction_mₑ": {"along b": 1.4, "at 21° from [101]": 11, "at 26° from [10−1]": "over 50"}, "hole_density_of_states_mass_mₑ": 3.8, "effective_density_of_valence_states_at_300_K_per_cm3": 1.9e+20, "distance_to_the_next_valence_band_of_its_spin_eV": 0.0}, "structure": {"cell": {"a": 7.545, "b": 10.633, "c": 18.863, "beta": 106.42}, "sites": [["Sr", "4e", 0.0116, 0.1202, 0.1463], ["Sr", "4e", 0.0725, 0.6216, 0.1431], ["Sr", "4e", 0.1921, 0.1288, 0.5507], ["Sr", "4e", 0.2171, 0.878, 0.0669], ["Sr", "4e", 0.2529, 0.6318, 0.7706], ["Sr", "4e", 0.274, 0.1262, 0.7805], ["Sr", "4e", 0.4778, 0.627, 0.4172], ["Sr", "4e", 0.4795, 0.1252, 0.4237], ["Mn", "4e", 0.2028, 0.1286, 0.9374], ["Mn", "4e", 0.2027, 0.6209, 0.9308], ["Mn", "4e", 0.4573, 0.6268, 0.2529], ["N", "4e", 0.0036, 0.6268, 0.8522], ["N", "4e", 0.0253, 0.1391, 0.8535], ["N", "4e", 0.1501, 0.1264, 0.0183], ["N", "4e", 0.1715, 0.6193, 0.0192], ["N", "4e", 0.256, 0.616, 0.2829], ["N", "4e", 0.3499, 0.0553, 0.197], ["N", "4e", 0.4254, 0.7297, 0.1831], ["N", "4e", 0.421, 0.1193, 0.9326], ["N", "4e", 0.4285, 0.6241, 0.9227]], "relaxed_in": "r²SCAN", "starting_structure": "a measured one from the Crystallography Open Database"}, "ground_state": {"method": "r²SCAN", "program": "dft", "energy_above_hull_meV_per_atom": 4, "magnetic_order": "antiferromagnetic"}, "notes_on_the_results": {"notes": ["Electrons: 1.31 mₑ along b, 190 at 15° from [101] and 580 at 22° from a, with a harmonic mean of 3.90. Their density-of-states mass, with all bands and valleys, is 7.42 mₑ. Two bands of one spin meet at the edge, to within 5 meV.", "Holes: 1.38 mₑ along b, 11.4 at 21° from [101] and 240 at 26° from [10−1], with a harmonic mean of 3.68. Their density-of-states mass, with all bands and valleys, is 3.81 mₑ. At the edge's own wavevector, the next band of its spin lies 0.05 eV lower. Among the states within 0.1 eV of the edge, that vertical distance falls to zero.", "The magnetic cell is twice as large as the crystal's primitive cell. That folds the bands, so the next band can be the same one, brought from another wavevector.", "The remaining notes are on the crystal's structure and ground state.", "Calculated moments can open a gap as narrow as this crystal's in one that is really a metal, as r²SCAN's do in TaSe₂, though a real gap may also be wider."], "on_the_method": {"known_error": "We have no test on magnets or on bands as narrow as its electrons' and holes', whose masses depend strongly on the functional, and whose real carriers often hop as small polarons."}}, "run_times": {"this_property": ["r²SCAN single point with band energies, 14 runs (160 atoms, 18 k-points, spin-polarised): from 3.5 min (bands at 1 k-point) to 38 min (bands at 80 k-points) on 16 vCPUs (AMD EPYC), summing to 4.6 h.", "BoltzTraP2, band interpolation and Boltzmann transport (160 atoms, 40 bands, 287 irreducible k-points): 3 s on 4 vCPUs (AMD EPYC).", "Together these used 74 vCPU-hours."]}}